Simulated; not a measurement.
{"title": "Solution and diffusion of H in amorphous Ta₄N₅", "host": "amorphous Ta₄N₅", "guest": "H", "method": "Plane-wave PAW DFT in VASP 6.6.1, as means over periodic cells of 100 to 120 atoms that learned potentials quenched. The learned potential PET-MAD-S 1.6 mapped the guest's sites and hops. r²SCAN chose among them, and relaxed the lowest site and the highest saddle. PBEsol and RPBE are single points on those structures, scaled to their own volumes of the host, and may themselves prefer others. The searches, relaxations and vibrations used 400 eV, the k-point (¼, ¼, ¼), Gaussian smearing of 0.15 eV and, for most elements, cheaper PAW files. The final single points used 500 eV, a shifted 2×2×2 mesh and smearing of 0.1 eV, extrapolated to none, with the files H_GW, N_GW_new, Ta_pv. Atoms were moved without spin. r²SCAN's final run was repeated from starting moments for the glass alone, and for another structure if that or a rough test of its own gained over 0.01 eV. The lower counts, and the other methods have no spin. r²SCAN favours moments, so a few μB in a cell needn't mean that the real glass is magnetic. The potential's own forces on the glass alone were subtracted from it, and we added weak springs against the glass's rearrangements, which it puts too low. Sites and tops were ranked by DFT's single points, less the potential's estimate of their further relaxation, and it also chose the steps of DFT's relaxations. The highest saddle was converged on DFT's forces, has a negative curvature along its mode, and was relaxed to both sides. The energies of the other sites and tops are r²SCAN's single points at structures that the potential relaxed, and so are too high, and can lie over the converged saddle. The chain's neighbours and jumps are all the potential's, and its sample of places is spread evenly over the potential's ranking.", "lab_check": "This sort of case hasn't been checked against measurements. For H in metallic glasses, the same calculation mostly gave barriers that were too high, by 30 to 80%, and too low a D.", "known_errors": "Six cells with H, O or F were repeated in r²SCAN in four ways: on a 3×3×3 mesh, at 600 eV with more exact PAW files, relaxed on the final settings, and in a second program (our DFT code). The activation energy of diffusion moved by at most 0.08 eV or 6%, and the solution energy by at most 0.03 eV or 14% for H, and 0.11 eV or 3% for O and F. The search can err by more. A harder map, from another seed, changed neither energy in three cells with H. In six with O or F it left the solution energy alone, and changed the activation energy by −7 to +3%, or once by −13% through a fall of the glass's own. In three with Cl it moved the solution energy by −0.9 to +0.2 eV (up to 70%), and the activation energy by −8 to +39%. Relaxing four more sites in DFT gave a lower total energy in 2 of 12 cells with O or F, by 8 and 24% of the activation energy, perhaps through falls of the glass's own. No other guest had these tests. They came before a further search, with the guest in each host atom's place, which a cell names if it had it. Between the cells of one glass, the activation energy of diffusion has a standard deviation of about 15%. The solution energy's is 0.06 eV for H in alloys and 0.2 eV in nitrides and carbides (of a typical 0.4 eV), 0.2 to 0.3 eV for N, O and F (about 10%), 0.3 to 0.4 eV for B, C and Cl (35 to 50%), and 0.2, 0.45 and 0.7 eV for He, S and Ar (about 20%). Br's is 0.7 eV, as large as its typical value. A smaller difference between two hosts may be chance.", "the_host": {"cells": "3 periodic cells with no surface, chosen from four or five for a low energy and no strong Bragg peak, though so small a cell can be partly ordered or demixed. Learned potentials quenched them from the melt (NEP89, under 1 GPa, at about 600 K/ps), with springs to keep hot anions from pairing. The learned PET-MAD-S 1.6 annealed each briefly and kept whichever of 330 or more local disturbances, swaps of unlike atoms among them, lowered it, and r²SCAN relaxed it to about zero stress, in our DFT code, which also gave its density and modulus. Such a glass can still settle further, and a deposited film can be more porous, less pure or crystalline.", "atoms_in_a_cell": {"N": 65, "Ta": 52}, "density_g_cm3": 12.26, "rough_bulk_modulus_GPa": 240.0}, "definitions": "The guest is one added, neutral atom in a cell of fixed size. No atom is taken out, so a slow reaction with the film could end lower. Its solution energy is that of the lowest site found, over the glass and one atom's share of H₂ gas, in the same method. The activation energy of permeation is that of the highest saddle on the lowest chain of hops found that repeats without end, in whichever direction is easiest, from the same zero, and can be negative. That of diffusion is the difference of the two. Both are for a dilute guest that has found the lowest site, with no pores, surfaces or other guests, and none of the three includes vibrations. A chain restores the glass once in each period, so any easier way that leaves it changed, as by trading places with its atoms, is missed. Sites at which the potential shows that the glass has had a fall of its own aren't used. Where DFT still finds that the glass's moves at the site or the saddle lower it without the guest, that energy counts from the lower glass. The guest's own damage can hide such a fall, and none is taken out of the total energies of the chain and the other places. Vibrations are the guest's own, harmonic, with the host held, and at the saddle the two highest count. All three can be real there, since the unstable mode also moves the host. A zero-point term is to be added to its energy. D can be off by several orders of magnitude, and by most when cold. It's the chain's mean squared jump times the quantum harmonic rate from the lowest site over the highest saddle, with no tunnelling, no other sites filled and no other saddles. Its mean over the cells is geometric. A partial volume comes from the rise in pressure and the host's rough bulk modulus, and so does the estimated change at a relaxed volume, which isn't included in any value. Neighbours are at most 15% farther than the nearest atom, or 28% once each distance is divided by the sum of the two covalent radii. atoms_near gives the x, y and z from the guest, in Å, of the atoms within 3.4 Å. Charges are Bader's.", "means_over_the_cells": {"solution_energy_eV": {"r²SCAN": -0.35, "PBEsol": -0.52, "RPBE": -0.14}, "activation_energy_of_permeation_eV": {"r²SCAN": 1.49, "PBEsol": 1.17, "RPBE": 1.53}, "activation_energy_of_diffusion_eV": {"r²SCAN": 1.84, "PBEsol": 1.69, "RPBE": 1.67}, "zero-point_terms_eV": {"r²SCAN": {"solution_energy": 0.1, "activation_energy_of_permeation": 0.05, "activation_energy_of_diffusion": -0.05}}, "log10_of_D_in_m²_per_s": {"25 °C": {"r²SCAN": -37.0, "PBEsol": -34.4, "RPBE": -34.1, "spread": 2.8}, "100 °C": {"r²SCAN": -30.8, "PBEsol": -28.8, "RPBE": -28.6, "spread": 2.3}, "400 °C": {"r²SCAN": -19.9, "PBEsol": -18.7, "RPBE": -18.6, "spread": 1.2}}, "log10_of_the_ideal_gas's_pressure_in_bar_that_half_fills_the_lowest_site": {"25 °C": {"r²SCAN": -3.2, "PBEsol": -8.8, "RPBE": 3.9, "spread": 12.8}, "100 °C": {"r²SCAN": -1.2, "PBEsol": -5.7, "RPBE": 4.5, "spread": 10.2}, "400 °C": {"r²SCAN": 2.4, "PBEsol": 0.0, "RPBE": 5.6, "spread": 5.7}}}, "methods_agree_on_the_sign_of": {"solution_energy": true, "activation_energy_of_permeation": true}, "methods'_spread_as_a_%_of_the_activation_energy_of_diffusion": 9, "by_cell": {"cell 1": {"search": "On the potential, 450 starts, 100 shakes of the lower sites and 314 rough paths gave sites at 156 places over 1 Å apart, and 16 saddles. No saddles were found to join 2 of the paths that were refined, which count by their highest points.", "solution_energy_eV": {"r²SCAN": -0.32, "PBEsol": -0.56, "RPBE": -0.15}, "activation_energy_of_permeation_eV": {"r²SCAN": 1.29, "PBEsol": 1.13, "RPBE": 1.38}, "activation_energy_of_diffusion_eV": {"r²SCAN": 1.61, "PBEsol": 1.68, "RPBE": 1.54}, "r²SCAN": {"lowest_site": {"neighbours_Å": "N 1.03", "charge_e": 0.45, "cell's_moment_μB": {"with_the_guest": 0.0, "glass_alone": 0.0}, "wavenumbers_per_cm": "753, 959, 3140", "partial_volume_Å³": -0.7, "estimated_change_at_a_relaxed_volume_eV": 0.0, "host's_largest_move_Å": "N 0.13", "without_the_guest": "the glass relaxes back", "atoms_near": "N -0.89 -0.50 0.17; N 1.82 0.80 0.08; Ta -0.71 -2.52 -0.29; Ta -2.48 0.97 0.12; Ta -1.04 -0.64 2.45; N 0.98 -0.94 2.43; N -0.83 2.68 0.08; Ta 2.57 -0.60 1.20; Ta 1.22 2.65 -0.04; N 1.83 -2.28 0.32; N 0.78 1.99 -2.02; N -1.85 1.19 2.10; N 1.16 -0.93 -2.73; Ta 2.48 0.49 -1.83"}, "highest_saddle": {"neighbours_Å": "Ta 1.72, Ta 1.80, Ta 2.00", "charge_e": -0.47, "cell's_moment_μB": {"with_the_guest": 0.0, "glass_alone": 0.0}, "wavenumbers_per_cm": "328, 1644, 2190", "partial_volume_Å³": 2.3, "estimated_change_at_a_relaxed_volume_eV": -0.01, "host's_largest_move_Å": "N 0.23", "without_the_guest": "the glass relaxes back", "atoms_near": "Ta 0.61 -1.23 1.04; Ta -1.21 1.21 0.55; N 0.15 -1.63 -1.13; Ta 1.03 0.30 -1.68; N 0.49 0.89 1.78; N -0.90 1.07 -1.52; N 2.35 -0.53 -0.37; Ta -1.73 -1.21 -1.42; N -2.77 -0.35 0.04; N 1.69 2.07 -0.91; N -0.51 3.24 0.15; N -0.83 -2.86 1.49; Ta -2.37 -1.42 1.87"}, "total_energies_over_the_lowest_site's_on_the_searches'_settings_eV": {"an_even_sample_of_the_places": [["3 Ta", 0.4], ["2 Ta", 0.39], ["1 N, 3 Ta", 0.61], ["1 N, 2 Ta", 1.09], ["1 N, 2 Ta", 1.21], ["1 N, 3 Ta", 1.63], ["1 N, 3 Ta", 1.51], ["1 N, 4 Ta", 1.73], ["2 N, 2 Ta", 1.84], ["1 N, 3 Ta", 2.56]], "one_period_of_the_chain": [{"from": "1 N, 4 Ta", "site_eV": 1.09, "jump_Å": 1.8, "through": "1 N, 3 Ta", "converged_saddle_eV": 1.59}, {"from": "1 N, 3 Ta", "site_eV": 1.63, "jump_Å": 0.2, "through": "1 N, 3 Ta", "top_eV": 1.58}, {"from": "1 N, 3 Ta", "site_eV": 1.45, "jump_Å": 2.1, "through": "2 N, 3 Ta", "top_eV": 1.6}, {"from": "3 Ta", "site_eV": 0.87, "jump_Å": 1.9, "through": "3 Ta", "top_eV": 0.95}, {"from": "3 Ta", "site_eV": 0.94, "jump_Å": 0.0, "saddle": "none on the potential"}, {"from": "3 Ta", "site_eV": 0.84, "jump_Å": 1.3, "through": "4 Ta", "top_eV": 0.82}, {"from": "2 Ta", "site_eV": 0.39, "jump_Å": 2.5, "through": "1 N, 3 Ta", "top_eV": 1.2}, {"from": "3 Ta", "site_eV": 0.57, "jump_Å": 2.5, "through": "1 N, 3 Ta", "top_eV": 1.31}, {"from": "4 Ta", "site_eV": 0.58, "jump_Å": 1.3, "through": "1 N, 3 Ta", "top_eV": 0.93}, {"from": "1 N, 4 Ta", "site_eV": 0.93, "jump_Å": 1.2, "through": "1 N, 3 Ta", "top_eV": 1.05}]}}}, "cell 2": {"search": "On the potential, 450 starts, 100 shakes of the lower sites and 386 rough paths gave sites at 147 places over 1 Å apart, and 59 saddles. No saddles were found to join 2 of the paths that were refined, which count by their highest points. Of its 178 minima, 2 weren't used, as the glass there had made a move that, on the potential, also lowers it without the guest.", "solution_energy_eV": {"r²SCAN": -0.25, "PBEsol": -0.39, "RPBE": 0.02}, "activation_energy_of_permeation_eV": {"r²SCAN": 1.72, "PBEsol": 1.31, "RPBE": 1.8}, "activation_energy_of_diffusion_eV": {"r²SCAN": 1.97, "PBEsol": 1.7, "RPBE": 1.78}, "r²SCAN": {"lowest_site": {"neighbours_Å": "Ta 2.01, Ta 2.24, Ta 2.31", "charge_e": -0.55, "cell's_moment_μB": {"with_the_guest": 0.0, "glass_alone": 0.0}, "wavenumbers_per_cm": "730, 903, 1175", "partial_volume_Å³": -1.1, "estimated_change_at_a_relaxed_volume_eV": 0.0, "host's_largest_move_Å": "N 0.19", "without_the_guest": "the glass relaxes back", "atoms_near": "Ta 1.31 0.05 1.51; Ta 0.23 1.98 -1.01; Ta -1.88 -0.89 0.99; N 1.78 1.59 0.23; N -0.62 0.15 2.32; N -2.20 -0.61 -1.10; N 0.74 -2.05 1.61; N -1.30 2.59 0.40; N 0.59 -2.58 -1.28; N 1.42 1.14 -2.45; Ta -2.65 1.41 -0.81; Ta 1.19 -1.00 -2.71; N 2.70 -0.87 -1.33; Ta 2.17 -2.46 -0.03; Ta -1.53 -2.53 -1.54"}, "highest_saddle": {"neighbours_Å": "N 1.25, N 1.36, Ta 2.06, Ta 2.40, Ta 2.59", "charge_e": 0.44, "cell's_moment_μB": {"with_the_guest": 0.0, "glass_alone": 0.0}, "wavenumbers_per_cm": "1162i, 1032, 1503", "partial_volume_Å³": 0.1, "estimated_change_at_a_relaxed_volume_eV": 0.0, "host's_largest_move_Å": "Ta 0.29", "without_the_guest": "the glass relaxes back", "atoms_near": "N -0.88 -0.50 0.74; N 0.84 0.92 -0.56; Ta -1.01 1.73 0.48; Ta 0.04 -2.39 0.21; N 1.44 -1.44 1.41; N -0.38 -1.72 -1.85; Ta 2.50 0.28 0.60; N -2.22 0.91 -1.06; Ta 0.12 -0.44 2.63; Ta -2.31 -1.13 -1.11; N -0.56 1.68 2.46; Ta 1.90 0.79 -2.25"}, "total_energies_over_the_lowest_site's_on_the_searches'_settings_eV": {"an_even_sample_of_the_places": [["2 Ta", 0.67], ["1 N, 3 Ta", 0.77], ["1 N, 4 Ta", 0.97], ["1 N, 3 Ta", 1.11], ["1 N, 3 Ta", 1.38], ["1 N, 2 Ta", 1.43], ["1 N, 3 Ta", 1.59], ["1 N, 3 Ta", 1.71], ["1 N, 3 Ta", 1.91], ["1 N, 4 Ta", 2.46]], "one_period_of_the_chain": [{"from": "1 N, 2 Ta", "site_eV": 1.43, "jump_Å": 1.4, "through": "2 N, 3 Ta", "converged_saddle_eV": 1.91}, {"from": "1 N, 3 Ta", "site_eV": 1.82, "jump_Å": 1.2, "through": "1 N, 3 Ta", "top_eV": 1.84}, {"from": "1 N, 4 Ta", "site_eV": 1.36, "jump_Å": 1.9, "through": "1 N, 2 Ta", "top_eV": 2.17}, {"from": "2 Ta", "site_eV": 1.16, "jump_Å": 0.2, "through": "1 N, 3 Ta", "top_eV": 1.29}, {"from": "3 Ta", "site_eV": 0.64, "jump_Å": 1.6, "through": "1 N, 3 Ta", "top_eV": 1.49}, {"from": "1 N, 4 Ta", "site_eV": 0.95, "jump_Å": 1.6, "through": "2 N, 3 Ta", "top_eV": 1.53}, {"from": "1 N, 2 Ta", "site_eV": 0.77, "jump_Å": 1.7, "through": "1 N, 2 Ta", "top_eV": 1.33}, {"from": "1 N, 2 Ta", "site_eV": 0.62, "jump_Å": 1.3, "through": "2 Ta", "top_eV": 0.61}, {"from": "3 Ta", "site_eV": 0.17, "jump_Å": 2.4, "through": "1 Ta", "top_eV": 1.44}, {"from": "2 Ta", "site_eV": 1.07, "jump_Å": 2.3, "through": "3 N, 4 Ta", "top_eV": 1.51}, {"from": "3 Ta", "site_eV": 0.66, "jump_Å": 1.6, "through": "3 Ta", "top_eV": 0.93}, {"from": "4 Ta", "site_eV": 0.8, "jump_Å": 1.6, "through": "4 Ta", "top_eV": 0.91}, {"from": "4 Ta", "site_eV": 0.26, "jump_Å": 2.4, "through": "2 N, 1 Ta", "top_eV": 1.83}, {"from": "2 N, 2 Ta", "site_eV": 1.33, "jump_Å": 0.9, "through": "1 N, 2 Ta", "top_eV": 1.65}]}}}, "cell 3": {"search": "On the potential, 450 starts, 100 shakes of the lower sites and 308 rough paths gave sites at 143 places over 1 Å apart, and 16 saddles. No saddles were found to join 3 of the paths that were refined, which count by their highest points.", "solution_energy_eV": {"r²SCAN": -0.48, "PBEsol": -0.6, "RPBE": -0.28}, "activation_energy_of_permeation_eV": {"r²SCAN": 1.45, "PBEsol": 1.07, "RPBE": 1.41}, "activation_energy_of_diffusion_eV": {"r²SCAN": 1.93, "PBEsol": 1.67, "RPBE": 1.69}, "r²SCAN": {"lowest_site": {"neighbours_Å": "Ta 1.89, Ta 1.89, Ta 2.02, N 2.12", "charge_e": -0.55, "cell's_moment_μB": {"with_the_guest": 0.0, "glass_alone": 0.0}, "wavenumbers_per_cm": "911, 1385, 1466", "partial_volume_Å³": 1.2, "estimated_change_at_a_relaxed_volume_eV": -0.01, "host's_largest_move_Å": "N 0.08", "without_the_guest": "the glass relaxes back", "atoms_near": "Ta -0.25 1.87 0.03; Ta -1.56 -0.67 0.83; Ta 0.43 -0.23 -1.96; N 1.76 -1.04 -0.57; N -0.72 1.49 -1.99; N 1.78 1.34 1.39; N -1.69 1.35 1.51; Ta 0.37 -2.70 -0.12; N -0.28 -0.67 2.74; Ta -2.50 0.21 -1.92; Ta 2.91 -0.67 1.05; N -1.61 -2.72 0.42"}, "highest_saddle": {"neighbours_Å": "N 1.35, Ta 1.91, Ta 2.03", "charge_e": -0.12, "cell's_moment_μB": {"with_the_guest": 0.0, "glass_alone": 0.0}, "wavenumbers_per_cm": "1186i, 1040, 1603", "partial_volume_Å³": 3.8, "estimated_change_at_a_relaxed_volume_eV": -0.02, "host's_largest_move_Å": "Ta 0.24", "without_the_guest": "the glass relaxes back", "atoms_near": "N -0.63 -1.20 0.04; Ta 0.64 -0.89 -1.56; Ta -1.04 1.75 0.05; N 0.74 1.78 1.15; Ta 1.83 1.73 -0.66; N 2.49 -0.07 -0.97; N -2.17 0.62 -1.45; N -2.32 0.88 1.31; Ta -2.74 -0.87 0.09; N 0.05 2.62 -1.56; Ta -0.20 -2.95 0.94; N 0.23 0.35 -3.13"}, "total_energies_over_the_lowest_site's_on_the_searches'_settings_eV": {"an_even_sample_of_the_places": [["2 Ta", 0.46], ["1 N, 4 Ta", 0.93], ["1 N, 2 Ta", 0.99], ["1 N, 4 Ta", 2.04], ["1 N, 2 Ta", 1.33], ["1 N, 3 Ta", 1.68], ["1 N, 3 Ta", 1.94], ["1 N, 3 Ta", 1.92], ["1 N, 3 Ta", 1.94], ["1 N, 3 Ta", 3.13]], "one_period_of_the_chain": [{"from": "1 N, 2 Ta", "site_eV": 0.99, "jump_Å": 2.2, "through": "1 N, 2 Ta", "converged_saddle_eV": 1.88}, {"from": "3 Ta", "site_eV": 0.96, "jump_Å": 0.3, "through": "3 Ta", "top_eV": 1.23}, {"from": "1 N, 3 Ta", "site_eV": 1.46, "jump_Å": 2.6, "through": "1 N, 2 Ta", "rough_path's_top_eV": 1.91}, {"from": "3 Ta", "site_eV": 0.82, "jump_Å": 1.9, "through": "2 Ta", "rough_path's_top_eV": 1.34}, {"from": "3 Ta", "site_eV": 0.9, "jump_Å": 2.6, "through": "1 N, 3 Ta", "top_eV": 1.77}, {"from": "5 Ta", "site_eV": 0.99, "jump_Å": 0.1, "through": "5 Ta", "top_eV": 0.72}, {"from": "5 Ta", "site_eV": 0.38, "jump_Å": 1.6, "through": "1 N, 3 Ta", "top_eV": 1.38}, {"from": "1 N, 3 Ta", "site_eV": 1.41, "jump_Å": 1.8, "through": "3 Ta", "top_eV": 1.5}, {"from": "4 Ta", "site_eV": 0.73, "jump_Å": 2.4, "through": "1 N, 3 Ta", "converged_saddle_eV": 1.83}, {"from": "1 N", "site_eV": 0.81, "jump_Å": 1.3, "through": "1 N, 2 Ta", "top_eV": 1.64}, {"from": "2 Ta", "site_eV": 0.99, "jump_Å": 1.3, "through": "1 Ta", "top_eV": 1.1}, {"from": "2 Ta", "site_eV": 1.06, "jump_Å": 1.3, "through": "1 N, 2 Ta", "top_eV": 1.98}]}}}}, "run_times": ["r²SCAN relaxation of the glass alone, in VASP, 3 runs (117 atoms): 453 to 681 s each on 16 vCPUs (AMD EPYC, Intel Xeon).", "a map of the guest's sites and hops on the learned potential PET-MAD-S 1.6, 3 runs (118 atoms): 2,593 to 4,390 s each on 32 vCPUs (AMD EPYC, Intel Xeon).", "r²SCAN single points, relaxations and vibrations at the guest's sites, in VASP, 3 runs (118 atoms): 1,572 to 2,576 s each on 32 vCPUs (AMD EPYC, Intel Xeon).", "final r²SCAN single point without spin, in VASP, 9 runs (117 to 118 atoms): 655 to 1,264 s each on 32 vCPUs (AMD EPYC, Intel Xeon).", "final r²SCAN single point with spin, in VASP, 3 runs (117 atoms): 1,944 to 2,200 s each on 32 vCPUs (AMD EPYC, Intel Xeon).", "r²SCAN single points with and without spin, in VASP, 6 runs (118 atoms): 474 to 674 s each on 16 vCPUs (AMD EPYC).", "final PBEsol single point without spin, in VASP, 9 runs (117 to 118 atoms): 403 to 668 s each on 32 vCPUs (AMD EPYC, Intel Xeon).", "final RPBE single point without spin, in VASP, 9 runs (117 to 118 atoms): 335 to 623 s each on 32 vCPUs (AMD EPYC, Intel Xeon).", "r²SCAN relaxation of the glass with its guest taken out, in VASP, 6 runs (117 atoms): 349 to 638 s each on 16 vCPUs (AMD EPYC, Intel Xeon).", "r²SCAN single points, saddles and vibrations along the guest's chains of hops, in VASP, 3 runs (118 atoms): 2,254 to 4,268 s each on 32 vCPUs (AMD EPYC).", "r²SCAN single points of the guest's gas or crystal, in VASP (2 atoms): 302 s on 16 vCPUs (AMD EPYC).", "PBEsol single points of the guest's gas or crystal, in VASP (2 atoms): 202 s on 16 vCPUs (AMD EPYC).", "RPBE single points of the guest's gas or crystal, in VASP (2 atoms): 217 s on 16 vCPUs (AMD EPYC)."]}